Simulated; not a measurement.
{"formula": "Zn2GeSe4", "space_group": "I-42m", "property": "piezoelectric response", "method": {"name": "r²SCAN, from the Berry phases and stresses of strained cells, the Born charges and the vibrations at Γ, at 0 K", "program": "dft", "known_error": "In our tests of r²SCAN on three crystals like wurtzite, d₃₃ was 2 to 20% from the measured one, and a soft crystal's coefficients, or those whose electrons' and atoms' parts largely cancel, can be much further off."}, "notes": ["The coefficients are the independent ones of one domain, in Voigt's notation, with x along a and y in the plane of a and b. e is for a held strain, and d for a free crystal. Both change sign in the inverted crystal.", "The remaining notes are on the crystal's structure and ground state.", "The gap in r²SCAN is typically 20 to 30% too narrow, by our tests."], "caution": "Some of these results are doubtful; see the notes after them.", "structure": {"cell": {"a": 5.699, "c": 10.571}, "sites": [["Zn", "4d", 0, 0.5, 0.25], ["Ge", "2a", 0, 0, 0], ["Se", "8i", 0.2484, 0.2484, 0.3833]], "relaxed_in": "r²SCAN", "starting_structure": "a calculated one from the Materials Project"}, "values": {"largest_longitudinal_e_C_per_m2": 0.06, "largest_longitudinal_d_pC_per_N": 1.0, "largest_shear_d_pC_per_N": 3.7, "size_of_hydrostatic_d_pC_per_N": 0.0, "largest_longitudinal_g_mV_m_per_N": 12.3, "largest_thickness_coupling_k2_percent": 0.1, "largest_shear_thickness_coupling_k2_percent": 0.2, "largest_clamped_film_e31f_C_per_m2": 0.1, "largest_harvesting_figure_GPa": 0.11, "e_C_per_m2": {"e14": -0.03, "e36": -0.1}, "d_pC_per_N": {"d14": -0.9, "d36": -3.7}, "elastic_constants_GPa": {"C11": 60.9, "C12": 22.3, "C13": 35.3, "C33": 62.8, "C44": 36.3, "C66": 27.2}}, "ground_state": {"method": "r²SCAN", "program": "dft", "energy_above_hull_meV_per_atom": 10, "magnetic_order": "none"}, "notes_on_the_results": {"notes": ["The longitudinal e is largest in size along (x, y, z) = (0.58, 0.58, 0.58), at −0.06 C/m². Of that, +0.60 comes from the electrons with the atoms held, and −0.66 from the atoms' shifts.", "A plate's most nearly longitudinal thickness vibration has a coupling k² of up to 0.1%, with the plate's normal along (x, y, z) = (0.58, 0.58, 0.57). Along it, the static permittivity with the cell held is 9.5, and the stiffness against stretching is 85 GPa. A shear thickness vibration's k² is up to 0.2%, with the normal along (x, y, z) = (0.74, 0.00, 0.68). Its motion is along (x, y, z) = (0.00, 1.00, 0.00), with an e of 0.07 C/m² in size and a stiffness at zero field of 31.4 GPa. The static permittivity along that normal is 9.6.", "In a film that its substrate holds in the plane, the transverse coefficient e₃₁,f, which is the charge on its faces for a stretch in the plane, is up to 0.10 C/m² in size, with the film's normal along c. With that normal, e₃₁,f is −0.10 C/m² for a stretch along (x, y, z) = (0.71, 0.71, 0.00), against +0.10 for one across that. Of the −0.10, +0.59 comes from the electrons with the atoms held, and −0.69 from the atoms' shifts, to which the vibration at 198 cm⁻¹ (73% Zn and 25% Se, by kinetic energy) gives −0.41. The harvesting figure e₃₁,f²/ε is up to 0.11 GPa, with the normal along c, where the film's relative permittivity is 9.8.", "In size, the largest longitudinal d is 1.0 pC/N, along (x, y, z) = (0.58, 0.58, 0.58). The largest voltage coefficient g of a plate with electrodes on its faces, which is d over the free crystal's permittivity, both along its normal, is 12.3 mV m/N, along (x, y, z) = (0.58, 0.58, 0.57). The largest shear coefficient of any cut is 3.7 pC/N in size, with the field along c, and the shear in the plane normal to the field. The crystal isn't polar, so an equal pressure on all sides gives no polarisation.", "The electrons' and the atoms' parts largely cancel, so e and the figures that follow from it are rough."]}, "run_times": {"this_property": ["r²SCAN DFPT Γ-point phonons, permittivity and Born charges with their ground state (7 atoms, 5×5×5 k-mesh, further k-points of its own for the field's response): 51 s on 4 vCPUs (AMD EPYC 9R45).", "r²SCAN single point with Berry-phase polarisation, 5 runs (7 atoms, 6×6×6 k-mesh): 12 to 20 s each on 4 vCPUs, summing to 76 s.", "Together these used 8.5 vCPU-minutes."]}}